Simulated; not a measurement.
{"formula": "Tl2PbZrSe4", "space_group": "C2/c", "property": "refractive index and optical absorption", "method": {"name": "r²SCAN+rVV10 by independent particles, moved to HSE06's gap, without excitons, local fields, phonons or spin–orbit coupling", "program": "dft", "known_error": "In our tests on 54 crystals with direct gaps over 1.2 eV, it missed the refractive index measured below the gap by 3% on average, while Abbe numbers were about a quarter too high, and absorption near the edge was often only half the measured."}, "notes": ["If p, d or f levels of Tl and Pb form a band edge, spin–orbit coupling mixes them, which can brighten a weak or forbidden transition, though not one that parity forbids, and can shrink the spread between polarisations.", "The onsets share the error of HSE06's gap. In our tests on 56 compounds of Tl, Pb or Bi, HSE06 without spin–orbit coupling missed the measured gap by 0.5 eV on average, and was usually too wide.", "Coordinates of k are in the reciprocal axes of the conventional cell.", "The remaining notes are on the crystal's structure and ground state.", "Without spin–orbit coupling, the gap in r²SCAN+rVV10 of a compound of Pb, Bi or Po can be far wider than the real one, as it is in PbTe and Bi₂Te₃.", "With spin–orbit coupling a gap in r²SCAN+rVV10 is usually too narrow, so it needn't be nearer the real one than the gap without."], "caution": "Some of these results are doubtful; see the notes after them.", "structure": {"cell": {"a": 15.899, "b": 8.495, "c": 7.043, "beta": 109.03}, "sites": [["Tl", "8f", 0.2482, 0.1259, 0.2304], ["Pb", "4e", 0, 0.8774, 0.25], ["Zr", "4e", 0, 0.3761, 0.25], ["Se", "8f", 0.1002, 0.3954, 0.0032], ["Se", "8f", 0.1091, 0.1554, 0.4685]], "relaxed_in": "r²SCAN+rVV10", "starting_structure": "a measured one from the Crystallography Open Database"}, "values": {"refractive_index_at_long_wavelengths": 3.25, "electronic_permittivity": 10.5, "refractive_index_at_589_nm": 3.97, "refractive_index_at_589_nm_by_polarisation": {"nearly perpendicular to the ab plane": 3.89, "at 5° from a": 4.0, "along b": 4.04}, "birefringence_at_long_wavelengths": 0.085, "birefringence_at_589_nm": 0.149, "abbe_number": null, "onset_of_direct_absorption_at_1_per_μm_eV": 1.9, "onset_above_band_gap_eV": 0.82, "onset_of_direct_absorption_at_10_per_μm_eV": 2.41, "direct_absorption_at_589_nm_per_μm": 2.9, "efficiency_of_an_ideal_solar_cell_0.5_μm_thick_by_direct_absorption_percent": 12.6}, "ground_state": {"method": "r²SCAN+rVV10", "program": "dft", "energy_above_hull_meV_per_atom": 0, "magnetic_order": "none"}, "notes_on_the_results": {"notes": ["Every transition is moved up by 0.38 eV, which makes the least direct gap 1.74 eV, as in HSE06. The band gap in HSE06 is 1.08 eV, and without phonons nothing is absorbed between the two.", "The transition across r²SCAN+rVV10's least direct gap, at the zone-boundary point k = (1, 0, 0), is weak: its Kane energy 2|p|²/m is 0.71 eV, as a mean over polarisations. The first transition at that point whose mean Kane energy is 1 eV or more lies 0.96 eV higher.", "Some polarisation reaches 1 per μm at 1.75 eV, and at 2.21 eV all of them do, a spread of 0.46 eV.", "Up to 9 eV, the mean ε₂, smoothed, has a peak of 19 at 4.2 eV.", "Light of 589 nm lies above the direct gap, so the index there is the real part of a complex one, which we haven't tested and which can change fast with the wavelength. The mean index rises by 0.7293 from 656 to 486 nm, for an Abbe number of 4.1, which doesn't count, since the crystal absorbs at or near those wavelengths.", "Sunlight (AM1.5G) offers 44.7 mA/cm² above the band gap of 1.08 eV, of which a film 500 nm thick on a mirror, with no reflection at its front, absorbs 18.0. With only the radiative loss of a perfect absorber with that gap, a film's efficiency would be 12.6%. That counts only direct absorption. With so indirect a gap a real film also absorbs with a phonon's help, as silicon does, and could be far more efficient.", "Spin–orbit coupling, which is left out, narrows the least direct gap by 0.11 eV, and may move the onsets by as much."]}, "run_times": {"this_property": ["HSE06 single point with band energies (16 atoms, 48 k-points, bands at 4 k-points): 3.8 min on 32 vCPUs (Intel Xeon).", "r²SCAN+rVV10 single point with independent-particle optics (16 atoms, 48 k-points, 90 empty bands): 37 min on 4 vCPUs (Intel Xeon).", "r²SCAN+rVV10 single point with independent-particle optics (16 atoms, 48 k-points, 1 k-point for the optics, 35 empty bands): 22 s on 16 vCPUs (Intel Xeon).", "Together these used 4.6 vCPU-hours."]}}